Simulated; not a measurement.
{"formula": "Pt3ZnSi5", "space_group": "C2/c", "property": "relaxed structure and formation energy", "method": {"name": "r²SCAN", "program": "dft", "known_error": "On alloys and other crystals with few anions or none in our tests, it missed measured formation enthalpies by 0.05 eV per atom and volumes by 1.5% on average. Its competing phases and elements may have used any of our builds. Put on one zero, their energies agreed within 0.13 meV per atom in nine of ten, but about one magnetic run in fifty ended in another state."}, "notes": ["A learned potential took the relaxation's first steps, and DFT finished it. No distortion of lower symmetry was looked for, except any that an order of spins or orbitals brings, so the crystal may be unstable against one.", "The values with spin–orbit coupling rest on a further run, with no atom moved. All the others leave it out.", "The hull is built from a list of measured and predicted phases of these elements, in the same method. Most of those were relaxed by a learned potential and then loosely by DFT, which in a few left the potential's cell as it was.", "In our tests the cohesive energies of 22 transition metals missed by 0.4 eV per atom on average, and a compound carries its elements' errors in proportion.", "The states at the Fermi level are averaged over about 0.1 eV.", "A label such as Pt1 counts that element's sites, in the structure's order.", "The formation energy is relative to fcc Pt, hcp Zn and diamond Si.", "Our list of phases has no other structure of this formula, so none was compared."], "values": {"formation_energy_eV_per_atom": -0.505, "energy_above_hull_meV_per_atom": 0, "cohesive_energy_eV_per_atom": 5.16, "band_gap_eV": 0.0, "states_at_fermi_level_per_eV_per_atom": 0.23, "unenhanced_sommerfeld_coefficient_mJ_per_K2_per_mol_of_atoms": 0.53, "density_g_per_cm3": 9.15, "volume_Å3_per_atom": 15.95, "magnetic_order": "none", "formation_energy_with_spin_orbit_eV_per_atom": -0.507, "band_gap_with_spin_orbit_eV": 0.0, "states_at_fermi_level_with_spin_orbit_per_eV_per_atom": 0.21, "dimensions_of_bonding": 3, "is_polar": false, "nearest_neighbours_Å": {"Pt–Si": 2.44, "Pt–Zn": 2.55}, "neighbours": {"Pt1": "6 Si (2 at 2.47 and 4 at 2.48 Å) and 2 Zn at 2.55 Å", "Pt2": "7 Si at 2.44 to 2.54 Å and 1 Zn at 2.56 Å", "Zn": "4 Pt (2 at 2.55 and 2 at 2.56 Å) and 6 Si at 2.77 to 3.00 Å", "Si1": "4 Pt (2 at 2.48 and 2 at 2.54 Å), 2 Zn at 2.77 and 3.00 Å and 4 Si (2 at 2.87 and 2 at 2.91 Å)", "Si2": "4 Pt (1 at 2.44, 2 at 2.47 and 1 at 2.49 Å), 1 Zn at 2.82 Å and 4 Si at 2.87 to 2.91 Å", "Si3": "4 Pt (1 at 2.48, 2 at 2.49 and 1 at 2.51 Å), 1 Zn at 2.83 Å and 5 Si at 2.86 to 2.91 Å"}, "shortest_distances_of_other_pairs_Å": {"Pt–Pt": 3.86}, "lowest_mixture_of_other_formulas": [{"formula": "Pt3Zn2Si4", "space_group": "P1", "share_of_atoms": 0.5, "formation_energy_eV_per_atom": -0.51, "structure_is_from": "our own calculations"}, {"formula": "PtSi", "space_group": "Pnma", "share_of_atoms": 0.333, "formation_energy_eV_per_atom": -0.69, "structure_is_from": "the Materials Project"}, {"formula": "Si", "share_of_atoms": 0.167}], "energy_above_that_mixture_meV_per_atom": -21}, "structure": {"cell": {"a": 12.996, "b": 5.771, "c": 8.075, "beta": 108.58}, "sites": [["Pt", "4a", 0, 0, 0], ["Pt", "8f", 0.1737, 0.4852, 0.3376], ["Zn", "4e", 0, 0.7296, 0.25], ["Si", "4e", 0, 0.2495, 0.25], ["Si", "8f", 0.1623, 0.2525, 0.5876], ["Si", "8f", 0.1651, 0.2459, 0.0775]], "relaxed_in": "r²SCAN", "before_relaxation": {"source": "a calculated one from the Alexandria database", "space_group": "C2/c", "cell": {"a": 13.104, "b": 5.799, "c": 8.149, "beta": 107.95}, "sites": [["Pt", "4a", 0, 0, 0], ["Pt", "8f", 0.174, 0.4855, 0.3372], ["Zn", "4e", 0, 0.7278, 0.25], ["Si", "4e", 0, 0.2506, 0.25], ["Si", "8f", 0.1623, 0.2523, 0.587], ["Si", "8f", 0.165, 0.2457, 0.0773]]}}, "notes_on_the_results": {"notes": ["The relaxed crystal is itself among the listed phases, one from Alexandria.", "No lower state came from starting with parallel spins.", "Its electrons could fill whole bands, but these overlap the next by at least 1.50 eV."]}, "run_times": {"relaxation_and_ground_state": ["The learned potential PET-MAD, first guess at the structure, which DFT may not use (18 atoms): 11 s on 4 vCPUs (Intel Xeon).", "r²SCAN single point (18 atoms, 36 k-points, spin-polarised): 21 s on 4 vCPUs (AMD EPYC).", "r²SCAN single point, 4 runs (18 atoms): from 7 s (120 k-points, light settings) to 14 s (288 k-points) on 16 vCPUs (AMD EPYC), summing to 47 s.", "r²SCAN relaxation, 2 runs (18 atoms): 13 s (135 k-points, 4 steps) and 25 s (288 k-points, 5 steps) on 16 vCPUs (AMD EPYC).", "r²SCAN single point with band energies (18 atoms, 200 k-points, bands at 238 k-points): 26 s on 16 vCPUs (AMD EPYC).", "r²SCAN single point with density of states (18 atoms, 75 k-points, 600-point k-mesh for the density of states): 17 s on 16 vCPUs (AMD EPYC).", "r²SCAN+SOC single point with density of states (18 atoms, 75 k-points, 600-point k-mesh for the density of states): 60 s on 16 vCPUs (AMD EPYC).", "Together these used 52 vCPU-minutes."]}}